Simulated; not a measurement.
{"formula": "Cs2NbI2Br4", "space_group": "I4/mmm", "property": "refractive index and optical absorption", "method": {"name": "r²SCAN+rVV10 by independent particles, moved to HSE06's gap, without excitons, local fields, phonons or spin–orbit coupling", "program": "dft", "known_error": "We have no test on magnets, and in our tests on 54 other crystals with direct gaps over 1.2 eV, it missed the refractive index measured below the gap by 3% on average."}, "notes": ["Spin–orbit coupling, which is left out, may change the gap and this spectrum.", "The onsets share the error of HSE06's gap. In our one test on a magnet of a 4d or 5d metal HSE06's gap was about 2 eV wider than the measured one, and in 44 magnetic insulators of 3d metals it missed by 0.7 eV on average.", "Coordinates of k are in the reciprocal axes of the conventional cell.", "The remaining notes are on the crystal's structure and ground state.", "Without a U, the gap in r²SCAN+rVV10 of a compound with moments on an open d shell can be several times too narrow.", "r²SCAN+rVV10 can choose the wrong magnetic order, or give one to a crystal that really has none."], "caution": "Some of these results are doubtful; see the notes after them.", "structure": {"cell": {"a": 7.789, "c": 10.99}, "sites": [["Cs", "4d", 0, 0.5, 0.25], ["Nb", "2a", 0, 0, 0], ["I", "4e", 0, 0, 0.2569], ["Br", "8h", 0.2339, 0.2339, 0]], "relaxed_in": "r²SCAN+rVV10", "starting_structure": "a calculated one from the Alexandria database"}, "values": {"refractive_index_at_long_wavelengths": 2.09, "electronic_permittivity": 4.39, "refractive_index_at_589_nm": 2.01, "refractive_index_at_589_nm_by_polarisation": {"across c": 2.01, "along c": 2.0}, "birefringence_at_long_wavelengths": 0.105, "birefringence_at_589_nm": 0.015, "abbe_number": null, "onset_of_direct_absorption_at_1_per_μm_eV": 1.55, "onset_above_band_gap_eV": 0.45, "onset_of_direct_absorption_at_10_per_μm_eV": 1.6, "direct_absorption_at_589_nm_per_μm": 0, "efficiency_of_an_ideal_solar_cell_0.5_μm_thick_by_direct_absorption_percent": 10.6}, "ground_state": {"method": "r²SCAN+rVV10", "program": "dft", "energy_above_hull_meV_per_atom": 4, "magnetic_order": "ferromagnetic", "kind_of_order_is_decided_in_this_method": false}, "notes_on_the_results": {"notes": ["Every transition is moved up by 1.01 eV, which makes the least direct gap 1.20 eV, as in HSE06. The band gap in HSE06 is 1.10 eV, and without phonons nothing is absorbed between the two.", "The transition across r²SCAN+rVV10's least direct gap, at the zone-boundary point k = (0, 0, 1), is forbidden or nearly so: its Kane energy 2|p|²/m is under 0.01 eV. No transition at that point up to 3.0 eV higher has a mean Kane energy of 1 eV.", "Direct absorption that is under 1 per μm, but can still matter in a thick piece, begins at the least direct gap of 1.20 eV.", "The polarisations' onsets lie close together: their spread, from where one reaches 1 per μm to where all do, is 0.04 eV.", "Up to 8 eV, the mean ε₂, smoothed by 0.1 eV, has peaks of 3.0 at 1.7 eV, 3.2 at 4.3 eV and 3.9 at 5.5 eV.", "The mean index rises by 0.4046 from 656 to 486 nm, for an Abbe number of 2.5, which doesn't count, since the crystal absorbs at or near those wavelengths.", "Sunlight (AM1.5G) offers 44.2 mA/cm² above the band gap of 1.10 eV, of which a film 500 nm thick on a mirror, with no reflection at its front, absorbs 14.7 by direct transitions. With only the radiative loss of a perfect absorber with that gap, a film's efficiency would be 10.6%. That is as uncertain as the absorption near the edge.", "The shift exceeds the gap that it corrects, so the strength of the absorption near the edge is uncertain. Where that absorption is strong, the index is uncertain too, even at long wavelengths. In a magnet one shift for all transitions is crude, and those within an ion's own shell, which colour many such crystals, are missing. Its magnetic order, with its orbitals, has less symmetry than the given structure, and so adds to any difference between polarisations. Domains, or warmth, would average that part out. If p, d or f levels of I form a band edge, spin–orbit coupling mixes them, which can brighten a weak or forbidden transition, though not one that parity forbids.", "The order of its spins splits polarisations that the given structure makes alike, so the spread of the onsets is unsure, and the birefringence may owe something to that order.", "The remaining notes are on the crystal's structure and ground state.", "The magnetic order is undecided, since the lowest states are too close to rank with confidence.", "A distortion to a lower symmetry shifts atoms by up to 0.01 Å, which is averaged out in the structure that is given."]}, "run_times": {"this_property": ["HSE06 single point with band energies (9 atoms, 3×3×3 k-mesh, bands at 5 k-points, spin-polarised): 41 s on 16 vCPUs (Intel Xeon).", "r²SCAN+rVV10 single point with independent-particle optics (9 atoms, 5×5×5 k-mesh, 109 bands, k·p interpolation between the k-points, spin-polarised): 42 s on 16 vCPUs (Intel Xeon).", "r²SCAN+rVV10 single point with independent-particle optics (9 atoms, 5×5×5 k-mesh, 1 k-point for the optics, 18 empty bands, spin-polarised): 22 s on 16 vCPUs (AMD EPYC).", "Together these used 28 vCPU-minutes."]}}